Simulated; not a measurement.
{"formula": "CeB4", "space_group": "P4/mbm", "property": "phonon-limited electrical resistivity", "method": {"name": "An attempt at harmonic phonons and their coupling to the electrons by linear response in r²SCAN, without spin–orbit coupling, and then at the Boltzmann equation, whose result our own script scales to the converged plasma energy", "program": "dft", "known_error": "In our tests it gave 0.35 to 1.6 times the measured resistivities of 37 compounds, and typically 0.85 times, but no crystal in those tests has f electrons among its bands."}, "notes": ["The DFT code relaxed the crystal again in r²SCAN, where its volume is the same. Linear response gave its harmonic phonons and their coupling to the electrons, on a mesh that stands for a supercell 13 Å wide. The electrons' smearing of 0.4 eV, with which the phonons were calculated, can hide a weak charge-density wave. For the sums over the Fermi surface, the phonons and their coupling were interpolated onto a much denser mesh.", "r²SCAN treats the f electrons of Ce as ordinary band electrons, which is wrong where they are nearly localised. Their repulsion, which is left out, makes them heavier and scatters the carriers, so the real resistivity may be several times higher. Spin–orbit coupling is left out, which may matter with Ce.", "The remaining notes are on the crystal's structure and ground state.", "r²SCAN leaves the 4f electron of trivalent Ce at the Fermi level, which can make an insulator a metal. A partly filled 4f shell has several states in r²SCAN, and a calculation can end in one that is up to 0.1 eV per atom above the lowest."], "caution": "Some of these results are doubtful; see the notes after them.", "structure": {"cell": {"a": 7.178, "c": 4.076}, "sites": [["Ce", "4g", 0.1866, 0.6866, 0], ["B", "4e", 0, 0, 0.2021], ["B", "4h", 0.4116, 0.9116, 0.5], ["B", "8j", 0.0386, 0.1756, 0.5]], "relaxed_in": "r²SCAN", "starting_structure": "a measured one from the Crystallography Open Database"}, "values": {"resistivity_300K_microohm_cm": null}, "ground_state": {"method": "r²SCAN", "program": "dft", "energy_above_hull_meV_per_atom": 0, "magnetic_order": "ferromagnetic", "kind_of_order_is_decided_in_this_method": false}, "notes_on_the_results": {"notes": ["No value is given. The ground state has moments, which a run in PBEsol didn't keep, and this calculation is of the crystal without them.", "The run's numbers follow all the same. They may be far off.", "By the Boltzmann equation, phonons give a perfect crystal 13.7 μΩ cm at 300 K, as the inverse of its mean conductivity. It is 17.7 in the plane of a and b, and 9.50 along c.", "Carriers, in r²SCAN: a plasma energy of 2.86 eV, 0.60 states per eV per atom at the Fermi level, and a root mean square speed of 0.23 × 10⁶ m/s. The plasma energy is a root mean square over directions. It is 2.51 in the plane of a and b, and 3.45 along c.", "Scattering: λ = 0.14, and λ_tr = 0.15 with each collision counted by how much it turns the current. Half of λ_tr comes from phonons under 62.3 meV. The lifetime, by Drude's formula, is 43.6 fs.", "In μΩ cm, the resistivity is 1207 λ_tr over the square of the plasma energy in eV, times 0.67 for how fully 300 K excites the phonons, and times 0.94 for the rest: the current favours the states that scatter least, and the bands change within kT of the Fermi level. With only the temperature and the phonons' excitation changed, as in Ziman's formula, it rises by 0.542% per K at 300 K, and falls to 0.91 μΩ cm at 77 K, where that formula errs high. Half of the resistivity at 77 K comes from phonons under 17.2 meV.", "The mean free path, weighted by the current, is 12.0 nm. A square wire 8 nm wide along c, the best of three directions at right angles, would have 20.4 μΩ cm, if its walls scatter every electron diffusely. Wires in other directions may differ: in our two tests on cubic metals, they gave up to 7% more in NiAl, and about twice as much in ReO₃.", "By Drude's formula, the resistivity is scaled from the plasma energy on the Fermi surface's mesh to the converged one. The mean free path isn't scaled, and its change with the mesh isn't given. With an eighth of the points on the mesh for the Fermi surface, the resistivity comes out within 1%, and the wire's differs by 1%. The full mesh's density of states is within 3% of the converged one. The phonons' own mesh wasn't refined. At q = (0.5, 0, 0) and q = (0.5, 0, 0.5) in the reciprocal axes of the cell that is given, where a distortion would double the primitive cell, the phonons are merely interpolated, so an instability there could be missed.", "The remaining notes are on the crystal's structure and ground state.", "The magnetic order is undecided, since the lowest states are too close to rank with confidence. DFT often gives a metal weak moments that the real one lacks, so this one's may not be real."]}, "run_times": {"this_property": ["r²SCAN single point, 2 runs (20 atoms): 8 s (48 k-points) and 30 s (400 k-points) on 4 vCPUs (Intel Xeon).", "r²SCAN relaxation (20 atoms, 180 k-points, 4 steps): 13 s on 16 vCPUs (Intel Xeon).", "r²SCAN DFPT electron–phonon coupling with its ground state, Boltzmann resistivity and Eliashberg equations (20 atoms, 216 k-points, 8-point q-mesh, 4,096-point fine k- and q-mesh): 2.1 h on 60 vCPUs (Intel Xeon).", "Together these used 128 vCPU-hours."]}}